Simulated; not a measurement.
{"formula": "Sr2Ag4GeSb3", "space_group": "P-4m2", "property": "electric field gradients and quadrupole couplings", "method": {"name": "r²SCAN+rVV10", "program": "dft", "known_error": "In our tests on 74 crystals, 83 quadrupole couplings of various elements lay typically 10% from the measured ones, and within 25% four times in five, though small ones can be far off."}, "notes": ["The gradients are for atoms at rest. Vzz is the tensor's principal value of largest size. A coupling is the size of eQVzz/h, for the isotope's tabulated quadrupole moment Q (Stone, IAEA, INDC(NDS)-0833, 2021). A site's number counts its element's sites in the structure's order.", "Spin–orbit coupling is left out, which can move the gradients at and beside Sb. In our tests it moved some heavy elements' by next to nothing, and Bi's in Bi₂Se₃ by over half."], "caution": "Some of these results are doubtful; see the notes after them.", "values": {"sites": {"Sr": {"Vzz_1e21_V_per_m2": 2.11, "asymmetry": 0.18, "isotope": "87Sr", "quadrupole_coupling_size_MHz": 15.6, "highest_NQR_line_MHz": 2.59}, "Ag1": {"Vzz_1e21_V_per_m2": -1.69, "asymmetry": 0.0}, "Ag2": {"Vzz_1e21_V_per_m2": -1.76, "asymmetry": 0.0}, "Ag3": {"Vzz_1e21_V_per_m2": -6.09, "asymmetry": 0.31}, "Ge": {"Vzz_1e21_V_per_m2": -16.9, "asymmetry": 0.0, "isotope": "73Ge", "quadrupole_coupling_size_MHz": 80.0, "highest_NQR_line_MHz": 13.3}, "Sb1": {"Vzz_1e21_V_per_m2": -16.0, "asymmetry": 0.0, "Vzz_axis": "along c", "isotope": "121Sb", "quadrupole_coupling_size_MHz": 210, "highest_NQR_line_MHz": 63.0}, "Sb2": {"Vzz_1e21_V_per_m2": 2.42, "asymmetry": 0.06, "Vzz_axis": "along c (towards a neighbouring Ag)", "isotope": "121Sb", "quadrupole_coupling_size_MHz": 31.8, "highest_NQR_line_MHz": 9.52}}}, "structure": {"cell": {"a": 4.548, "c": 11.9}, "sites": [["Sr", "2g", 0, 0.5, 0.2465], ["Ag", "1a", 0, 0, 0], ["Ag", "1b", 0.5, 0.5, 0], ["Ag", "2g", 0, 0.5, 0.6341], ["Ge", "1c", 0.5, 0.5, 0.5], ["Sb", "1d", 0, 0, 0.5], ["Sb", "2g", 0, 0.5, 0.86]], "relaxed_in": "r²SCAN+rVV10", "starting_structure": "a calculated one from the Alexandria database"}, "ground_state": {"method": "r²SCAN+rVV10", "program": "dft", "energy_above_hull_meV_per_atom": 65, "magnetic_order": "none"}, "notes_on_the_results": {"notes": ["By Löwdin's projections, Sb1's p orbital along the axis of Vzz holds 1.36 electrons, and the two across it 1.12 each on average; Sb2's p orbital along the axis of Vzz holds 1.35 electrons, and the two across it 1.35 each on average. These counts move charge from anions to cations, so they compare only between sites with like neighbours, and to about 0.03 electron. In our tests such counts followed large changes of a gradient, but not always those of about 10%.", "At Sr, Ag1, Ag2, Ag3 and Ge, a coarser mesh of k-points may change the gradient by up to a quarter, or by 0.04 × 10²¹ V/m² where it is small."]}, "run_times": {"this_property": ["r²SCAN+rVV10 single point with electric field gradients, 2 runs (10 atoms): 21 s (768 k-points) and 29 s (1,620 k-points) on 16 vCPUs (AMD EPYC).", "r²SCAN+rVV10 single point (10 atoms, 384 k-points): 48 s on 4 vCPUs (AMD EPYC).", "Together these used 17 vCPU-minutes."]}}